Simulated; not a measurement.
{"formula": "Rb2SnI5", "space_group": "Cm", "property": "Bader charges", "method": {"name": "r²SCAN+rVV10, with Bader's analysis of the density", "program": "our DFT code", "known_error": "In our tests on over 100 crystals, our DFT code's and VASP's mean charges of an element differed by 0.01 e in the median, and by about 0.3 e at most, in perchlorates, where our DFT code's match a calculation with all the electrons."}, "notes": ["Sites are numbered by element in the order of the structure's list, and are given only where an element's atoms differ by 0.05 e or more.", "A Bader charge is not an oxidation state: in a salt it's usually smaller, and in an alloy it also counts how the atoms share the space.", "Our own script averages the atoms' charges, and gives any maximum of the density on a bond between two like atoms of a non-metal or metalloid to those atoms.", "Electrons between the atoms, as in an electride, count as an atom's unless the density has a maximum there.", "The values leave out spin–orbit coupling."], "caution": "The crystal's structure or ground state is in some doubt; see the notes after the results.", "values": {"mean_charges_e": {"Rb": 0.85, "Sn": 1.04, "I": -0.55}, "charges_of_unlike_sites_e": {"I1": -0.44, "I2": -0.54, "I3": -0.49, "I4": -0.64}, "mean_basin_volumes_Å3": {"Rb": 31.5, "Sn": 24.6, "I": 54.4}}, "structure": {"cell": {"a": 10.38, "b": 12.604, "c": 7.226, "beta": 124.07}, "sites": [["Rb", "4b", 0, 0.2385, 0], ["Sn", "2a", 0.4157, 0, 0.4506], ["I", "2a", 0.1056, 0, 0.342], ["I", "2a", 0.3344, 0, -0.0044], ["I", "2a", 0.7202, 0, 0.8878], ["I", "4b", 0.4234, 0.2419, 0.4461]], "relaxed_in": "r²SCAN+rVV10", "starting_structure": "a calculated one from the Alexandria database"}, "ground_state": {"method": "r²SCAN+rVV10", "program": "our DFT code", "energy_above_hull_meV_per_atom": 93, "magnetic_order": "none"}, "notes_on_the_results": {"notes": ["The basins leave out 8% of the cell, where the density is under 0.001 electrons per bohr³.", "The remaining notes are on the crystal's structure and ground state.", "The crystal's relaxation moved far from the starting structure.", "In our runs, under 1% of the halogen-rich crystals that began from a measured structure were metals without moments. So the real crystal may distort, split its valences or take moments, and have a gap, though HSE06 seldom opened one in such a metal's own structure."]}, "run_times": {"this_property": ["Our DFT code, r²SCAN+rVV10 single point with Bader charges (8 atoms, 224 k-points): 44 s on 16 vCPUs (Intel Xeon)."]}}